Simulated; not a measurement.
{"formula": "NdCo12B6", "space_group": "R-3m", "property": "surface energy and work function", "of": {"face": "(1 0 -1 1)", "termination": "half a plane of Nd, with 2 Co at 0.73 Å beneath it as cut"}, "method": {"name": "r²SCAN on a slab", "program": "our DFT code", "known_error": "In our r²SCAN tests on four faces of Fe and Ni, work functions were 0.25 to 1.0 eV too low, and Fe's mean surface energy matched measurement; other magnets' are untested."}, "notes": ["The slab was started in the crystal's magnetic order, and no other was tried at the face.", "The surface stress is rough: in our test on one face of a metal, it went from 0.8 to 1.9 N/m with the mesh and the thickness.", "The moments are sizes, for each element's outermost atoms, however deep those lie. Each is within a sphere whose radius is about 0.4 of its atom's shortest bond, so a change in that bond at the face changes the value by that alone.", "The cut leaves half of one plane on each side, and a face that ends in a whole plane can have very different values.", "The cut breaks 26.2 Co–Co (2.47 to 2.52 Å), 26.2 Nd–Co (3.11 to 3.23 Å), 11.6 Co–B (2.02 Å) and 8.7 Nd–B (3.03 Å) bonds per nm², for the two new faces together.", "The slab is bare and stoichiometric. A learned potential (PET-OMat) chose its cut and starting positions, from which r²SCAN relaxed it. A reconstruction may have been missed, and no other thickness was tried.", "The remaining notes are on the crystal's structure and ground state.", "Nd is calculated as trivalent, with its 4f electrons held in the core, so their moment and levels are left out. Its PAW file is pslibrary's, regenerated with an added f projector that was set by agreement with VASP.", "r²SCAN can give a metal moments that are too large, or that the real one lacks, and can choose the wrong order."], "values": {"surface_energy_J_per_m2": 2.53, "work_function_eV": 3.82, "tensile_surface_stress_averaged_over_directions_N_per_m": 1.5, "outer_atoms_move_out_from_slab_middle_A": {"Nd": -0.27}, "moment_within_spheres_of_topmost_atoms_μB": {"Co": 1.38}, "their_moment_within_spheres_in_the_crystal_μB": {"Co": 0.47}}, "structure": {"cell": {"a": 9.386, "c": 7.391}, "sites": [["Nd", "3a", 0, 0, 0], ["Co", "18g", 0.3666, 0, 0.5], ["Co", "18h", 0.0914, 0.9086, 0.3694], ["B", "18h", 0.1479, 0.8521, 0.6227]], "relaxed_in": "r²SCAN", "starting_structure": "a calculated one from the Materials Project", "slab": {"atoms": 76, "thickness_A": 10.9, "surface_cell": {"a": 7.32, "b": 9.39, "gamma": 90.0}}}, "ground_state": {"method": "r²SCAN", "program": "our DFT code", "energy_above_hull_meV_per_atom": 0, "magnetic_order_without_4f_moments": "ferromagnetic"}, "notes_on_the_results": {"notes": ["Another cut of this face gives 2.52 J/m², as the mean of its two sides."]}, "run_times": {"this_property": ["The learned potential PET-OMat, first guess at the structure, which DFT may not use (19 atoms): 9 s on 4 vCPUs (AMD EPYC).", "The learned potential PET-OMat, screening and relaxations of candidate slabs, 4 runs: from 42 s (at most 96 atoms, 1 face) to 3.5 min (at most 96 atoms, 10 faces) on 16 vCPUs (AMD EPYC), summing to 8.2 min.", "Our DFT code, r²SCAN relaxation in a fixed cell, 3 runs (spin-polarised, cell with vacuum): from 3.3 min (38 atoms, 49 k-points, 8 steps) to 9.0 min (76 atoms, 20 k-points, 11 steps) on 16 vCPUs, summing to 20 min.", "Our DFT code, r²SCAN relaxation in a fixed cell (57 atoms, 25 k-points, spin-polarised, cell with vacuum, 7 steps): 13 s on one H100 GPU.", "Our DFT code, r²SCAN single point, 6 runs (spin-polarised): from 82 s (19 atoms, 1,200 k-points) to 6.3 min (57 atoms, 80 k-points, cell with vacuum) on 16 vCPUs, summing to 25 min.", "Our DFT code, r²SCAN single point (19 atoms, 1,120 k-points, spin-polarised): 7 s on one H100 GPU.", "Our DFT code, r²SCAN single point (19 atoms, 1,216 k-points, spin-polarised): 8.7 min on 4 vCPUs (Intel Xeon Platinum 8488C).", "Together these used 15 vCPU-hours and 20 s of an H100.", "These runs were for 4 cuts of its faces together."]}}